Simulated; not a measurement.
{"material": "amorphous In₂O₃", "defect": "F in place of O", "method": "These results are calculated by density functional theory, in the hybrid HSE06 unless a key names another functional. The film is modelled by 6 periodic cells, with no surface, which were chosen from 8 for a low energy and a wide gap. First the learned potential PET-MAD-S 1.6 quenched them from the melt at about 60 K/ps, with springs to keep hot anions from pairing. r²SCAN then aged each by keeping whichever of over 100 local disturbances lowered it, and r²SCAN+rVV10 relaxed it to zero stress. Plain r²SCAN then relaxed its atoms once more. Each site is a random O atom of a cell. The film only relaxes about the defect, and isn't melted or annealed with it, so an impurity that was there during growth may be bonded otherwise. Our plane-wave PAW DFT code relaxed each charge at fixed volume and spin, first in r²SCAN (500 eV) from distorted starts and from the neighbouring charges' structures, and then in HSE06 (450 eV) from the best of those, at the k-point (¼, ¼, ¼), with Γ too for the band edges. Spin–orbit coupling and zero-point motion are left out. Charged cells have Kumagai and Oba's correction, and vertical levels that of Gake et al., both in our own code, with the film's dielectric constants from perturbation theory in r²SCAN, at Γ in one to three of its cells.", "known_error": "In our tests, mostly on vacancies, H and main-group guests in oxides and nitrides, a site's thermodynamic level in HSE06 moved by 0.05 eV in VASP at the same structures (root mean square), by 0.2 in a cell four times as large, and by 0.2 with 60% more starts, which moved a mean of six sites by 0.1. Most hardly moved, and a few by 1 eV or more. Those starts moved HSE06's vertical levels by 0.4 eV, and formation energies in both HSE06 and r²SCAN by 0.2, apart from two sites in Si₃N₄. Where we compared them, HSE06's gaps of such cells lay from about 1.5 eV under measured ones (SiO₂ and AlN) to about 1 over (Nb₂O₅), so whether a level near an edge is in a real film's gap isn't settled.", "check_against_measurements": "In HSE06, eleven vertical levels in amorphous oxides were 0.9 eV from measured absorption, photoemission and detrapping energies (root mean square), which misses our bar of 0.6, though an absorption also has the attraction that these leave out. The error in a change was 1.2 eV, against 2.1 for predicting none. HSE06's thermodynamic levels in two silicate glasses failed against redox potentials in melts: under 80% of pairs were in order, and changes were worse than predicting none. A melt compensates each charge and these cells don't, and the errors follow the defect's charge, by about 1 eV for each unit.", "definitions": "A level is the Fermi level at which two relaxed charges are equal in energy, whatever barrier lies between them. A vertical level keeps the atoms of its first charge, and has no attraction between electron and hole. Each method's edges are its own highest filled and lowest empty levels of the same cell with nothing added. They can be tail states, and they and the film's own traps can lie on the miscoordinated atoms that a fast quench leaves. U is the level at which a charge gains an electron less that at which it loses one. It is given only at sites where every carrier is on or beside the defect, so its mean needn't be the difference of the mean levels. A carrier counts as spread if under about half of it lies in a sphere of 15 atoms' volume. So small a cell can't hold a shallow, hydrogen-like state. A state with no unpaired electron is spin-restricted. Each method has its own state of each charge, which is the lowest that it found, except that one with a spread carrier has to be 0.7 eV lower to count, and one with a carrier trapped elsewhere 0.5 eV. Charges that weren't tried can be lower, as the film itself can trap further carriers. A bond is any contact within 0.45 Å of the covalent radii's sum that no third atom bridges at over 80°. Formation energies have the Fermi level at the method's own valence edge, and exchange atoms with F₂ molecules and O₂ molecules. They leave out what the glass itself gained, where undoing the defect shows a gain. An atom's spin or share is that in its Voronoi cell.", "charges_tried": ["+1", "0", "−1"], "site": "2 of 6", "place_angstrom": [8.12, 6.62, 5.2], "bonds_of_the_O_that_was_there_in_r2scan": "In at 2.14, In at 2.20, In at 2.21, In at 2.29 Å", "the_host_cells_atoms_by_number_of_bonds_in_r2scan": {"In": {"5": 19, "6": 22, "7": 1}, "O": {"3": 18, "4": 45}}, "structure_before_relaxing_made_from_the_r2scan_host": {"lattice_angstrom": [[11.011, 0.068, -0.165], [0.068, 11.144, -0.133], [-0.165, -0.133, 11.095]], "positions_angstrom": {"In1": [7.03, -0.02, 6.07], "In2": [4.35, 1.04, 2.38], "In3": [1.5, 3.74, 6.11], "In4": [4.07, 0.59, 5.66], "In5": [9.76, 1.9, 5.85], "In6": [2.06, 3.99, 1.46], "In7": [8.96, 6.76, 9.19], "In8": [4.43, 3.68, 4.16], "In9": [1.28, 1.37, 3.25], "In10": [10.32, 9.56, 10.02], "In11": [4.22, 0.92, 9.65], "In12": [7.34, 2.62, 3.41], "In13": [8.69, 1.76, 9.04], "In14": [-0.02, 4.13, 9.11], "In15": [7.25, 8.34, 1.1], "In16": [4.7, 8.83, 3.57], "In17": [3.18, 4.11, 9.5], "In18": [10.09, 4.4, 3.82], "In19": [7.63, 0.73, 0.72], "In20": [4.25, 5.98, 6.35], "In21": [1.49, 9.85, 4.96], "In22": [9.9, 9.94, 6.85], "In23": [6.92, 6.03, 3.45], "In24": [5.56, 6.45, 9.33], "In25": [1.92, 6.56, 4.07], "In26": [0.68, 6.75, 7.15], "In27": [6.13, 3.58, 0.26], "In28": [6.62, 7.95, 6.31], "In29": [1.81, 6.92, 10.54], "In30": [9.26, 10.92, 3.19], "In31": [5.74, 3.12, 7.5], "In32": [9.79, 3.22, 0.81], "In33": [9.64, 7.81, 4.27], "In34": [10.13, 6.5, 1.19], "In35": [7.06, 9.64, 9.37], "In36": [8.12, 4.97, 6.66], "In37": [1.24, 9.05, 1.87], "In38": [1.43, 0.95, 7.62], "In39": [1.14, 0.89, 10.77], "In40": [4.53, 5.98, 1.22], "In41": [3.15, 8.77, 7.74], "In42": [4.33, 9.76, 0.11], "O43": [5.11, 10.19, 2.05], "O44": [9.52, 5.24, 10.54], "O45": [8.65, 11.01, 9.92], "O46": [2.85, 0.16, 3.95], "O47": [2.54, 7.28, 6.13], "O48": [4.61, 4.86, 8.09], "O49": [2.59, 8.57, 3.64], "O50": [8.52, 7.2, 2.42], "O51": [8.08, 10.14, 1.71], "O52": [0.18, 7.49, 3.02], "O53": [2.35, 1.99, 9.32], "O54": [7.79, 3.33, 7.94], "O55": [5.53, 1.05, 7.16], "O56": [5.88, -0.08, 10.57], "O57": [8.72, 9.61, 4.87], "O58": [3.71, 6.19, 10.29], "O59": [3.35, 0.65, 0.51], "O60": [6.16, 1.99, 1.69], "O61": [5.39, 7.1, 4.83], "O62": [9.91, 8.45, 8.28], "O63": [7.83, 2.53, 10.87], "O64": [9.98, 5.62, 7.68], "O65": [8.27, 4.38, 2.69], "O66": [6.4, 5.63, 0.02], "O67": [0.27, 2.66, 4.56], "O68": [1.69, 4.87, 7.91], "O69": [3.0, 2.7, 2.93], "O70": [0.55, 10.55, 0.57], "O71": [0.06, 2.7, 7.42], "O72": [5.48, 9.96, 5.2], "O73": [7.41, 9.51, 7.35], "O74": [1.59, 7.82, 8.71], "O75": [5.72, 7.46, 2.23], "O76": [2.99, 4.85, 5.04], "O77": [5.36, 1.8, 4.26], "O78": [8.74, 3.63, 5.21], "O79": [0.32, 10.54, 3.27], "O80": [2.81, 2.13, 6.41], "O81": [2.68, 5.85, 2.25], "O82": [4.92, 7.66, 7.63], "O83": [0.08, 0.13, 6.09], "O84": [0.31, 5.56, 5.18], "O85": [8.73, 0.65, 7.25], "O86": [5.87, 4.4, 5.75], "O87": [5.76, 8.32, 10.48], "O88": [10.94, 4.69, 1.92], "O89": [8.12, 1.07, 4.62], "O90": [10.43, 2.46, 10.0], "O91": [9.04, 1.66, 2.17], "O92": [0.21, 7.83, 0.25], "O93": [3.97, 3.93, 0.47], "O94": [3.68, 10.12, 9.2], "O95": [0.08, 8.41, 5.86], "O96": [0.82, 2.22, 1.38], "O97": [8.41, 8.28, 10.51], "O98": [1.36, 4.76, 10.62], "O99": [7.26, 6.47, 7.96], "O100": [0.39, 10.95, 8.88], "O101": [2.91, 8.42, 0.78], "O102": [5.14, 2.74, 9.5], "O103": [5.55, 4.65, 2.72], "O104": [2.72, 10.44, 6.56], "F105": [8.12, 6.62, 5.2]}}, "gap_in_hse06_ev": 2.09, "gap_in_r2scan_ev": 1.08, "levels": [{"charges": "+1/0", "above_valence_edge_in_hse06_ev": null, "below_conduction_edge_in_hse06_ev": null, "notes_on_hse06": ["Here there is no value, as a carrier is spread over the cell at charge 0."]}, {"charges": "0/−1", "above_valence_edge_in_hse06_ev": null, "below_conduction_edge_in_hse06_ev": null, "notes_on_hse06": ["Here there is no value, as a carrier is spread over the cell at charge 0 and −1."]}], "states_in_hse06": [{"charge": "+1", "unpaired_electrons": 0, "lowest_of_the_charges_tried_at_fermi_levels": "throughout the gap", "formation_energy_in_hse06_ev": -2.89, "formation_energy_in_r2scan_ev": -2.05, "correction_included_in_hse06_ev": 0.11, "bonds_of_the_added_F": "In at 2.18, In at 2.33, In at 2.36 Å", "unpaired_electrons_tried_in_either_method": [0], "starts": {"HSE06": 1, "r²SCAN": 6}, "largest_force_ev_per_angstrom": 0.012, "relaxed_positions_of_atoms_that_moved_over_0.15_angstrom": {"In28": [6.41, 8.14, 6.39], "In33": [9.71, 7.94, 4.14], "O61": [5.58, 7.08, 4.85], "O65": [8.18, 4.41, 2.88], "O78": [8.82, 3.68, 5.34], "F105": [8.34, 6.57, 5.15]}}, {"charge": "0", "unpaired_electrons": 1, "carriers": "some spread over the cell", "bonds_of_the_added_F": "In at 2.19, In at 2.31, In at 2.37 Å", "atoms_with_most_spin": [{"atom": "In33", "spin": 0.03, "from_the_added_atom_angstrom": 2.2, "bonds": "O at 2.07, O at 2.08, O at 2.13, F at 2.19, O at 2.21 Å"}], "unpaired_electrons_tried_in_either_method": [1], "starts": {"HSE06": 3, "r²SCAN": 11}, "largest_force_ev_per_angstrom": 0.008, "relaxed_positions_of_atoms_that_moved_over_0.15_angstrom": {"In28": [6.43, 8.13, 6.38], "In33": [9.72, 7.93, 4.13], "O61": [5.58, 7.08, 4.84], "O65": [8.19, 4.41, 2.85], "F105": [8.34, 6.56, 5.15]}}, {"charge": "−1", "unpaired_electrons": 0, "carriers": "some spread over the cell", "bonds_of_the_added_F": "In at 2.19, In at 2.30, In at 2.39 Å", "unpaired_electrons_tried_in_either_method": [0, 2], "starts": {"HSE06": 1, "r²SCAN": 18}, "largest_force_ev_per_angstrom": 0.014, "relaxed_positions_of_atoms_that_moved_over_0.15_angstrom": {"In28": [6.46, 8.12, 6.38], "In33": [9.71, 7.92, 4.14], "O61": [5.58, 7.07, 4.84], "O65": [8.2, 4.41, 2.84], "F105": [8.34, 6.57, 5.17]}}]}